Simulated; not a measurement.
{"formula": "Sc4PdAu2Ga", "space_group": "R-3m", "property": "phonon-limited electrical resistivity", "method": {"name": "An attempt at harmonic phonons and their coupling to the electrons by linear response in PBEsol, with spin–orbit coupling", "program": "dft", "known_error": "In our tests on 16 heavy metals it gave 0.6 to 1.3 times the measured resistivities, and typically 0.85 times."}, "notes": ["The second relaxation has no spin–orbit coupling.", "It's in PBEsol since we don't run r²SCAN's linear response with spin–orbit coupling."], "values": {"resistivity_300K_microohm_cm": null}, "structure": {"cell": {"a": 4.748, "c": 23.22}, "sites": [["Sc", "6c", 0, 0, 0.1226], ["Sc", "6c", 0, 0, 0.3731], ["Pd", "3a", 0, 0, 0], ["Au", "6c", 0, 0, 0.2465], ["Ga", "3b", 0, 0, 0.5]], "relaxed_in": "r²SCAN", "starting_structure": "a calculated one from the Alexandria database"}, "ground_state": {"method": "r²SCAN", "program": "dft", "energy_above_hull_meV_per_atom": 10, "magnetic_order": "none"}, "notes_on_the_results": {"notes": ["No value is given. In PBEsol it has an imaginary harmonic phonon, of 3.5i meV at q = (0, 0.5, 1) in the reciprocal axes of the cell that is given. The crystal may distort, or be held by its atoms' own motion, or the functional may be wrong. A mode this small can also come from too few k-points. In that phonon, Au has 40% of the atoms' mean square displacement, Pd 31%, Sc 18% and Ga 11%. That displacement is 100% in the plane of a and b. Of the mean square motion between Au and its nearest neighbours (Sc), 8% is along the bonds and the rest across them. For the linear response, the crystal was first relaxed again in PBEsol, where its volume is 2.5% smaller."]}, "run_times": {"this_property": ["PBEsol single point, 2 runs (8 atoms): 7 s (64 k-points) and 28 s (784 k-points) on 4 vCPUs (Intel Xeon).", "PBEsol relaxation (8 atoms, 256 k-points, 6 steps): 29 s on 4 vCPUs (Intel Xeon).", "PBEsol+SOC DFPT electron–phonon coupling with its ground state, Boltzmann resistivity and Eliashberg equations, stopped early after an imaginary phonon (8 atoms, 128 k-points, 16-point q-mesh): 4.5 min on 60 vCPUs (Intel Xeon).", "Together these used 4.5 vCPU-hours."]}}